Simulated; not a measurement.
{"series": "A molecule breaks one of a surface atom's bonds (the proton's relay: none; the surface: α-cristobalite SiO₂(101) with 4.9 single silanols per nm²; the site: 1; the bond: to *O (a back bond); the atom's end groups: F; the atom's bonds to the solid: 3)", "what_changes": "the etchant", "about": "These values are gathered from the members' own records, and the series may have further members that aren't given here. A pair of members is compared in the methods that have both. The methods disagree on it if two put it in opposite orders, each by more than any stated margin, and it's otherwise too close to tell if one is within that margin. Signs are counted likewise. A percentage is null where the mean size is within the margin. Agreement between methods doesn't show that they're right.", "quantities": [{"quantity": "the barrier from the lowest earlier minimum on the surface to the saddle, in eV", "methods_and_checks": [{"for": ["CH₂F₂", "FNO", "HCl", "HF", "H₂O"], "about": "Plane-wave PAW DFT on slabs in the DFT code, with no zero-point terms. A learned potential proposed the structures, r²SCAN+rVV10 converged them, and any other method is a single point on those. Where 17 saddles from the same search were set against experiments, mostly for small molecules on silicon and metals, r²SCAN+rVV10's energy from the gas was off by 0.38 eV on average (70% of their mean size), and too low in 16. Against seven measured activation energies of eliminations from silanes, halodisilanes and germanes in the gas, r²SCAN+rVV10 with zero-point terms was off by 0.18 eV on average (8%), and missed our mark on the changes between like reactions (0.28 eV off, or about 100% of their mean size). On those molecules ωB97M-V (7%) and CCSD(T) (5%) met our marks. The highest step of one atom's removal didn't predict the measured activation energies of eight whole etches of Si and SiO₂, and missed our mark. Three of those, all by halogens or their atoms, had a stage for which no path to a stable product was found, and the other five were off by 0.8 eV on average (about 80%). RPBE has no dispersion term, so can put a state that dispersion binds, as it does a large adsorbed molecule, far too high. The methods' agreement is therefore also counted without it. A value “on a cluster” is a hybrid's on the slab, corrected to the named method on a cluster that is cut from it, and so isn't independent of that hybrid's."}, {"for": ["F₂"], "about": "Plane-wave PAW DFT on slabs in the DFT code, with no zero-point terms. A learned potential proposed the structures, r²SCAN+rVV10 converged them, and any other method is a single point on those. Where 17 saddles from the same search were set against experiments, mostly for small molecules on silicon and metals, r²SCAN+rVV10's energy from the gas was off by 0.38 eV on average (70% of their mean size), and too low in 16. Against seven measured activation energies of eliminations from silanes, halodisilanes and germanes in the gas, r²SCAN+rVV10 with zero-point terms was off by 0.18 eV on average (8%), and missed our mark on the changes between like reactions (0.28 eV off, or about 100% of their mean size). On those molecules ωB97M-V (7%) and CCSD(T) (5%) met our marks. The highest step of one atom's removal didn't predict the measured activation energies of eight whole etches of Si and SiO₂, and missed our mark. Three of those, all by halogens or their atoms, had a stage for which no path to a stable product was found, and the other five were off by 0.8 eV on average (about 80%). RPBE has no dispersion term, so can put a state that dispersion binds, as it does a large adsorbed molecule, far too high. The methods' agreement is therefore also counted without it."}], "members": [{"member": "CH₂F₂", "r²SCAN+rVV10": 2.62, "CCSD(T) on a cluster": 2.91, "HSE06-D3(BJ)": 2.94, "rev-vdW-DF2": 2.58, "RPBE": 2.97, "ωB97M-V": 2.77}, {"member": "FNO", "note": "Its own record lists a doubt.", "r²SCAN+rVV10": 0.67, "CCSD(T) on a cluster": 0.81, "HSE06-D3(BJ)": 0.85, "rev-vdW-DF2": 0.82, "RPBE": 1.24, "ωB97M-V": 0.75}, {"member": "F₂", "note": "No path was found. A search for the etchant's first reaction there has a record of its own."}, {"member": "HCl", "r²SCAN+rVV10": 1.57, "CCSD(T) on a cluster": 1.74, "HSE06-D3(BJ)": 1.58, "rev-vdW-DF2": 1.55, "RPBE": 1.62, "ωB97M-V": 1.6}, {"member": "HF", "r²SCAN+rVV10": 1.52, "CCSD(T) on a cluster": 1.71, "HSE06-D3(BJ)": 1.61, "rev-vdW-DF2": 1.5, "RPBE": 1.59, "ωB97M-V": 1.6}, {"member": "H₂O", "note": "Its own record lists a doubt.", "r²SCAN+rVV10": 1.7, "CCSD(T) on a cluster": 1.89, "HSE06-D3(BJ)": 1.79, "rev-vdW-DF2": 1.69, "RPBE": 1.95, "ωB97M-V": 1.77}], "agreement": {"margin": 0.03, "all methods but CCSD(T) on a cluster and RPBE": {"on_each_member's_sign": {"agree": 5, "disagree": 0}, "on_each_pair's_order": {"agree": 9, "disagree": 0, "too_close_to_tell": 1}}, "all methods": {"on_each_member's_sign": {"agree": 5, "disagree": 0}, "on_each_pair's_order": {"agree": 9, "disagree": 0, "too_close_to_tell": 1}}, "HSE06-D3(BJ) against r²SCAN+rVV10": {"on_each_member's_sign": {"agree": 5, "disagree": 0}, "on_each_pair's_order": {"agree": 9, "disagree": 0, "too_close_to_tell": 1}, "mean_difference": 0.138, "mean_absolute_difference_as_percent_of_the_mean_size": 8.5, "mean_absolute_difference_in_changes_between_members_as_percent_of_their_mean_size": 17.4}, "rev-vdW-DF2 against r²SCAN+rVV10": {"on_each_member's_sign": {"agree": 5, "disagree": 0}, "on_each_pair's_order": {"agree": 10, "disagree": 0}, "mean_difference": 0.012, "mean_absolute_difference_as_percent_of_the_mean_size": 3.0, "mean_absolute_difference_in_changes_between_members_as_percent_of_their_mean_size": 9.6}, "ωB97M-V against r²SCAN+rVV10": {"on_each_member's_sign": {"agree": 5, "disagree": 0}, "on_each_pair's_order": {"agree": 9, "disagree": 0, "too_close_to_tell": 1}, "mean_difference": 0.082, "mean_absolute_difference_as_percent_of_the_mean_size": 5.1, "mean_absolute_difference_in_changes_between_members_as_percent_of_their_mean_size": 6.1}, "CCSD(T) on a cluster against r²SCAN+rVV10": {"on_each_member's_sign": {"agree": 5, "disagree": 0}, "on_each_pair's_order": {"agree": 9, "disagree": 0, "too_close_to_tell": 1}, "mean_difference": 0.196, "mean_absolute_difference_as_percent_of_the_mean_size": 12.1, "mean_absolute_difference_in_changes_between_members_as_percent_of_their_mean_size": 7.8}, "RPBE against r²SCAN+rVV10": {"on_each_member's_sign": {"agree": 5, "disagree": 0}, "on_each_pair's_order": {"agree": 9, "disagree": 0, "too_close_to_tell": 1}, "mean_difference": 0.258, "mean_absolute_difference_as_percent_of_the_mean_size": 16.0, "mean_absolute_difference_in_changes_between_members_as_percent_of_their_mean_size": 32.4}}}, {"quantity": "the largest rise on the whole way from the reactants to the products, any desorption included, in eV", "methods_and_checks": [{"for": ["CH₂F₂", "FNO", "HCl", "HF", "H₂O"], "about": "Plane-wave PAW DFT on slabs in the DFT code, with no zero-point terms. A learned potential proposed the structures, r²SCAN+rVV10 converged them, and any other method is a single point on those. Where 17 saddles from the same search were set against experiments, mostly for small molecules on silicon and metals, r²SCAN+rVV10's energy from the gas was off by 0.38 eV on average (70% of their mean size), and too low in 16. Against seven measured activation energies of eliminations from silanes, halodisilanes and germanes in the gas, r²SCAN+rVV10 with zero-point terms was off by 0.18 eV on average (8%), and missed our mark on the changes between like reactions (0.28 eV off, or about 100% of their mean size). On those molecules ωB97M-V (7%) and CCSD(T) (5%) met our marks. The highest step of one atom's removal didn't predict the measured activation energies of eight whole etches of Si and SiO₂, and missed our mark. Three of those, all by halogens or their atoms, had a stage for which no path to a stable product was found, and the other five were off by 0.8 eV on average (about 80%). RPBE has no dispersion term, so can put a state that dispersion binds, as it does a large adsorbed molecule, far too high. The methods' agreement is therefore also counted without it. A value “on a cluster” is a hybrid's on the slab, corrected to the named method on a cluster that is cut from it, and so isn't independent of that hybrid's."}, {"for": ["F₂"], "about": "Plane-wave PAW DFT on slabs in the DFT code, with no zero-point terms. A learned potential proposed the structures, r²SCAN+rVV10 converged them, and any other method is a single point on those. Where 17 saddles from the same search were set against experiments, mostly for small molecules on silicon and metals, r²SCAN+rVV10's energy from the gas was off by 0.38 eV on average (70% of their mean size), and too low in 16. Against seven measured activation energies of eliminations from silanes, halodisilanes and germanes in the gas, r²SCAN+rVV10 with zero-point terms was off by 0.18 eV on average (8%), and missed our mark on the changes between like reactions (0.28 eV off, or about 100% of their mean size). On those molecules ωB97M-V (7%) and CCSD(T) (5%) met our marks. The highest step of one atom's removal didn't predict the measured activation energies of eight whole etches of Si and SiO₂, and missed our mark. Three of those, all by halogens or their atoms, had a stage for which no path to a stable product was found, and the other five were off by 0.8 eV on average (about 80%). RPBE has no dispersion term, so can put a state that dispersion binds, as it does a large adsorbed molecule, far too high. The methods' agreement is therefore also counted without it."}], "members": [{"member": "CH₂F₂", "r²SCAN+rVV10": 2.62, "CCSD(T) on a cluster": 2.91, "HSE06-D3(BJ)": 2.94, "rev-vdW-DF2": 2.58, "RPBE": 2.97, "ωB97M-V": 2.77}, {"member": "FNO", "note": "Its own record lists a doubt.", "r²SCAN+rVV10": 0.67, "CCSD(T) on a cluster": 0.81, "HSE06-D3(BJ)": 0.85, "rev-vdW-DF2": 0.82, "RPBE": 1.24, "ωB97M-V": 0.75}, {"member": "F₂", "note": "No path was found. A search for the etchant's first reaction there has a record of its own."}, {"member": "HCl", "r²SCAN+rVV10": 1.57, "CCSD(T) on a cluster": 1.74, "HSE06-D3(BJ)": 1.58, "rev-vdW-DF2": 1.55, "RPBE": 1.62, "ωB97M-V": 1.6}, {"member": "HF", "r²SCAN+rVV10": 1.52, "CCSD(T) on a cluster": 1.71, "HSE06-D3(BJ)": 1.61, "rev-vdW-DF2": 1.5, "RPBE": 1.59, "ωB97M-V": 1.6}, {"member": "H₂O", "note": "Its own record lists a doubt.", "r²SCAN+rVV10": 1.7, "CCSD(T) on a cluster": 1.89, "HSE06-D3(BJ)": 1.79, "rev-vdW-DF2": 1.69, "RPBE": 1.95, "ωB97M-V": 1.77}], "agreement": {"margin": 0.03, "all methods but CCSD(T) on a cluster and RPBE": {"on_each_member's_sign": {"agree": 5, "disagree": 0}, "on_each_pair's_order": {"agree": 9, "disagree": 0, "too_close_to_tell": 1}}, "all methods": {"on_each_member's_sign": {"agree": 5, "disagree": 0}, "on_each_pair's_order": {"agree": 9, "disagree": 0, "too_close_to_tell": 1}}, "HSE06-D3(BJ) against r²SCAN+rVV10": {"on_each_member's_sign": {"agree": 5, "disagree": 0}, "on_each_pair's_order": {"agree": 9, "disagree": 0, "too_close_to_tell": 1}, "mean_difference": 0.138, "mean_absolute_difference_as_percent_of_the_mean_size": 8.5, "mean_absolute_difference_in_changes_between_members_as_percent_of_their_mean_size": 17.4}, "rev-vdW-DF2 against r²SCAN+rVV10": {"on_each_member's_sign": {"agree": 5, "disagree": 0}, "on_each_pair's_order": {"agree": 10, "disagree": 0}, "mean_difference": 0.012, "mean_absolute_difference_as_percent_of_the_mean_size": 3.0, "mean_absolute_difference_in_changes_between_members_as_percent_of_their_mean_size": 9.6}, "ωB97M-V against r²SCAN+rVV10": {"on_each_member's_sign": {"agree": 5, "disagree": 0}, "on_each_pair's_order": {"agree": 9, "disagree": 0, "too_close_to_tell": 1}, "mean_difference": 0.082, "mean_absolute_difference_as_percent_of_the_mean_size": 5.1, "mean_absolute_difference_in_changes_between_members_as_percent_of_their_mean_size": 6.1}, "CCSD(T) on a cluster against r²SCAN+rVV10": {"on_each_member's_sign": {"agree": 5, "disagree": 0}, "on_each_pair's_order": {"agree": 9, "disagree": 0, "too_close_to_tell": 1}, "mean_difference": 0.196, "mean_absolute_difference_as_percent_of_the_mean_size": 12.1, "mean_absolute_difference_in_changes_between_members_as_percent_of_their_mean_size": 7.8}, "RPBE against r²SCAN+rVV10": {"on_each_member's_sign": {"agree": 5, "disagree": 0}, "on_each_pair's_order": {"agree": 9, "disagree": 0, "too_close_to_tell": 1}, "mean_difference": 0.258, "mean_absolute_difference_as_percent_of_the_mean_size": 16.0, "mean_absolute_difference_in_changes_between_members_as_percent_of_their_mean_size": 32.4}}}, {"quantity": "the saddle's energy from the gas, in eV", "methods_and_checks": [{"for": ["CH₂F₂", "FNO", "HCl", "HF", "H₂O"], "about": "Plane-wave PAW DFT on slabs in the DFT code, with no zero-point terms. A learned potential proposed the structures, r²SCAN+rVV10 converged them, and any other method is a single point on those. Where 17 saddles from the same search were set against experiments, mostly for small molecules on silicon and metals, r²SCAN+rVV10's energy from the gas was off by 0.38 eV on average (70% of their mean size), and too low in 16. Against seven measured activation energies of eliminations from silanes, halodisilanes and germanes in the gas, r²SCAN+rVV10 with zero-point terms was off by 0.18 eV on average (8%), and missed our mark on the changes between like reactions (0.28 eV off, or about 100% of their mean size). On those molecules ωB97M-V (7%) and CCSD(T) (5%) met our marks. The highest step of one atom's removal didn't predict the measured activation energies of eight whole etches of Si and SiO₂, and missed our mark. Three of those, all by halogens or their atoms, had a stage for which no path to a stable product was found, and the other five were off by 0.8 eV on average (about 80%). RPBE has no dispersion term, so can put a state that dispersion binds, as it does a large adsorbed molecule, far too high. The methods' agreement is therefore also counted without it. A value “on a cluster” is a hybrid's on the slab, corrected to the named method on a cluster that is cut from it, and so isn't independent of that hybrid's."}, {"for": ["F₂"], "about": "Plane-wave PAW DFT on slabs in the DFT code, with no zero-point terms. A learned potential proposed the structures, r²SCAN+rVV10 converged them, and any other method is a single point on those. Where 17 saddles from the same search were set against experiments, mostly for small molecules on silicon and metals, r²SCAN+rVV10's energy from the gas was off by 0.38 eV on average (70% of their mean size), and too low in 16. Against seven measured activation energies of eliminations from silanes, halodisilanes and germanes in the gas, r²SCAN+rVV10 with zero-point terms was off by 0.18 eV on average (8%), and missed our mark on the changes between like reactions (0.28 eV off, or about 100% of their mean size). On those molecules ωB97M-V (7%) and CCSD(T) (5%) met our marks. The highest step of one atom's removal didn't predict the measured activation energies of eight whole etches of Si and SiO₂, and missed our mark. Three of those, all by halogens or their atoms, had a stage for which no path to a stable product was found, and the other five were off by 0.8 eV on average (about 80%). RPBE has no dispersion term, so can put a state that dispersion binds, as it does a large adsorbed molecule, far too high. The methods' agreement is therefore also counted without it."}], "members": [{"member": "CH₂F₂", "r²SCAN+rVV10": 2.23, "CCSD(T) on a cluster": 2.53, "HSE06-D3(BJ)": 2.59, "rev-vdW-DF2": 2.24, "RPBE": 2.95, "ωB97M-V": 2.39}, {"member": "FNO", "note": "Its own record lists a doubt.", "r²SCAN+rVV10": 0.16, "CCSD(T) on a cluster": 0.33, "HSE06-D3(BJ)": 0.44, "rev-vdW-DF2": 0.37, "RPBE": 1.11, "ωB97M-V": 0.29}, {"member": "F₂", "note": "No path was found. A search for the etchant's first reaction there has a record of its own."}, {"member": "HCl", "r²SCAN+rVV10": 1.09, "CCSD(T) on a cluster": 1.31, "HSE06-D3(BJ)": 1.09, "rev-vdW-DF2": 1.09, "RPBE": 1.45, "ωB97M-V": 1.16}, {"member": "HF", "r²SCAN+rVV10": 0.85, "CCSD(T) on a cluster": 1.11, "HSE06-D3(BJ)": 0.99, "rev-vdW-DF2": 0.88, "RPBE": 1.23, "ωB97M-V": 0.99}, {"member": "H₂O", "note": "Its own record lists a doubt.", "r²SCAN+rVV10": 1.0, "CCSD(T) on a cluster": 1.26, "HSE06-D3(BJ)": 1.13, "rev-vdW-DF2": 1.05, "RPBE": 1.6, "ωB97M-V": 1.14}], "agreement": {"margin": 0.03, "all methods but CCSD(T) on a cluster and RPBE": {"on_each_member's_sign": {"agree": 5, "disagree": 0}, "on_each_pair's_order": {"agree": 9, "disagree": 1}}, "all methods": {"on_each_member's_sign": {"agree": 5, "disagree": 0}, "on_each_pair's_order": {"agree": 9, "disagree": 1}}, "HSE06-D3(BJ) against r²SCAN+rVV10": {"on_each_member's_sign": {"agree": 5, "disagree": 0}, "on_each_pair's_order": {"agree": 9, "disagree": 1}, "mean_difference": 0.182, "mean_absolute_difference_as_percent_of_the_mean_size": 17.1, "mean_absolute_difference_in_changes_between_members_as_percent_of_their_mean_size": 19.9}, "rev-vdW-DF2 against r²SCAN+rVV10": {"on_each_member's_sign": {"agree": 5, "disagree": 0}, "on_each_pair's_order": {"agree": 10, "disagree": 0}, "mean_difference": 0.06, "mean_absolute_difference_as_percent_of_the_mean_size": 5.6, "mean_absolute_difference_in_changes_between_members_as_percent_of_their_mean_size": 10.5}, "ωB97M-V against r²SCAN+rVV10": {"on_each_member's_sign": {"agree": 5, "disagree": 0}, "on_each_pair's_order": {"agree": 9, "disagree": 0, "too_close_to_tell": 1}, "mean_difference": 0.128, "mean_absolute_difference_as_percent_of_the_mean_size": 12.0, "mean_absolute_difference_in_changes_between_members_as_percent_of_their_mean_size": 4.3}, "CCSD(T) on a cluster against r²SCAN+rVV10": {"on_each_member's_sign": {"agree": 5, "disagree": 0}, "on_each_pair's_order": {"agree": 10, "disagree": 0}, "mean_difference": 0.242, "mean_absolute_difference_as_percent_of_the_mean_size": 22.7, "mean_absolute_difference_in_changes_between_members_as_percent_of_their_mean_size": 6.8}, "RPBE against r²SCAN+rVV10": {"on_each_member's_sign": {"agree": 5, "disagree": 0}, "on_each_pair's_order": {"agree": 9, "disagree": 1}, "mean_difference": 0.602, "mean_absolute_difference_as_percent_of_the_mean_size": 56.5, "mean_absolute_difference_in_changes_between_members_as_percent_of_their_mean_size": 34.7}}}, {"quantity": "the adsorption energy, in eV", "methods_and_checks": [{"for": ["CH₂F₂", "FNO", "HCl", "HF", "H₂O"], "about": "Plane-wave PAW DFT on slabs in the DFT code, with no zero-point terms. A learned potential proposed the structures, r²SCAN+rVV10 converged them, and any other method is a single point on those. Where 17 saddles from the same search were set against experiments, mostly for small molecules on silicon and metals, r²SCAN+rVV10's energy from the gas was off by 0.38 eV on average (70% of their mean size), and too low in 16. Against seven measured activation energies of eliminations from silanes, halodisilanes and germanes in the gas, r²SCAN+rVV10 with zero-point terms was off by 0.18 eV on average (8%), and missed our mark on the changes between like reactions (0.28 eV off, or about 100% of their mean size). On those molecules ωB97M-V (7%) and CCSD(T) (5%) met our marks. The highest step of one atom's removal didn't predict the measured activation energies of eight whole etches of Si and SiO₂, and missed our mark. Three of those, all by halogens or their atoms, had a stage for which no path to a stable product was found, and the other five were off by 0.8 eV on average (about 80%). RPBE has no dispersion term, so can put a state that dispersion binds, as it does a large adsorbed molecule, far too high. The methods' agreement is therefore also counted without it. A value “on a cluster” is a hybrid's on the slab, corrected to the named method on a cluster that is cut from it, and so isn't independent of that hybrid's."}, {"for": ["F₂"], "about": "Plane-wave PAW DFT on slabs in the DFT code, with no zero-point terms. A learned potential proposed the structures, r²SCAN+rVV10 converged them, and any other method is a single point on those. Where 17 saddles from the same search were set against experiments, mostly for small molecules on silicon and metals, r²SCAN+rVV10's energy from the gas was off by 0.38 eV on average (70% of their mean size), and too low in 16. Against seven measured activation energies of eliminations from silanes, halodisilanes and germanes in the gas, r²SCAN+rVV10 with zero-point terms was off by 0.18 eV on average (8%), and missed our mark on the changes between like reactions (0.28 eV off, or about 100% of their mean size). On those molecules ωB97M-V (7%) and CCSD(T) (5%) met our marks. The highest step of one atom's removal didn't predict the measured activation energies of eight whole etches of Si and SiO₂, and missed our mark. Three of those, all by halogens or their atoms, had a stage for which no path to a stable product was found, and the other five were off by 0.8 eV on average (about 80%). RPBE has no dispersion term, so can put a state that dispersion binds, as it does a large adsorbed molecule, far too high. The methods' agreement is therefore also counted without it."}], "members": [{"member": "CH₂F₂", "r²SCAN+rVV10": -0.39, "CCSD(T) on a cluster": -0.38, "HSE06-D3(BJ)": -0.36, "rev-vdW-DF2": -0.34, "RPBE": -0.02, "ωB97M-V": -0.38}, {"member": "FNO", "note": "Its own record lists a doubt.", "r²SCAN+rVV10": -0.51, "HSE06-D3(BJ)": -0.41, "rev-vdW-DF2": -0.45, "RPBE": -0.13, "ωB97M-V": -0.46}, {"member": "F₂", "note": "Its own record lists a doubt. A search for the etchant's first reaction there has a record of its own.", "r²SCAN+rVV10": -0.23, "HSE06-D3(BJ)": -0.07, "rev-vdW-DF2": -0.22, "RPBE": 0.01, "ωB97M-V": -0.09}, {"member": "HCl", "CCSD(T) on a cluster": -0.43, "rev-vdW-DF2": -0.46, "RPBE": -0.17, "ωB97M-V": -0.43}, {"member": "HF", "r²SCAN+rVV10": -0.67, "CCSD(T) on a cluster": -0.6, "HSE06-D3(BJ)": -0.62, "rev-vdW-DF2": -0.62, "RPBE": -0.36, "ωB97M-V": -0.61}, {"member": "H₂O", "note": "Its own record lists a doubt.", "CCSD(T) on a cluster": -0.63, "HSE06-D3(BJ)": -0.66, "rev-vdW-DF2": -0.64, "RPBE": -0.34, "ωB97M-V": -0.63}]}, {"quantity": "the reaction energy, in eV", "methods_and_checks": [{"for": ["CH₂F₂", "FNO", "HCl", "HF", "H₂O"], "about": "Plane-wave PAW DFT on slabs in the DFT code, with no zero-point terms. A learned potential proposed the structures, r²SCAN+rVV10 converged them, and any other method is a single point on those. Where 17 saddles from the same search were set against experiments, mostly for small molecules on silicon and metals, r²SCAN+rVV10's energy from the gas was off by 0.38 eV on average (70% of their mean size), and too low in 16. Against seven measured activation energies of eliminations from silanes, halodisilanes and germanes in the gas, r²SCAN+rVV10 with zero-point terms was off by 0.18 eV on average (8%), and missed our mark on the changes between like reactions (0.28 eV off, or about 100% of their mean size). On those molecules ωB97M-V (7%) and CCSD(T) (5%) met our marks. The highest step of one atom's removal didn't predict the measured activation energies of eight whole etches of Si and SiO₂, and missed our mark. Three of those, all by halogens or their atoms, had a stage for which no path to a stable product was found, and the other five were off by 0.8 eV on average (about 80%). RPBE has no dispersion term, so can put a state that dispersion binds, as it does a large adsorbed molecule, far too high. The methods' agreement is therefore also counted without it. A value “on a cluster” is a hybrid's on the slab, corrected to the named method on a cluster that is cut from it, and so isn't independent of that hybrid's."}, {"for": ["F₂"], "about": "Plane-wave PAW DFT on slabs in the DFT code, with no zero-point terms. A learned potential proposed the structures, r²SCAN+rVV10 converged them, and any other method is a single point on those. Where 17 saddles from the same search were set against experiments, mostly for small molecules on silicon and metals, r²SCAN+rVV10's energy from the gas was off by 0.38 eV on average (70% of their mean size), and too low in 16. Against seven measured activation energies of eliminations from silanes, halodisilanes and germanes in the gas, r²SCAN+rVV10 with zero-point terms was off by 0.18 eV on average (8%), and missed our mark on the changes between like reactions (0.28 eV off, or about 100% of their mean size). On those molecules ωB97M-V (7%) and CCSD(T) (5%) met our marks. The highest step of one atom's removal didn't predict the measured activation energies of eight whole etches of Si and SiO₂, and missed our mark. Three of those, all by halogens or their atoms, had a stage for which no path to a stable product was found, and the other five were off by 0.8 eV on average (about 80%). RPBE has no dispersion term, so can put a state that dispersion binds, as it does a large adsorbed molecule, far too high. The methods' agreement is therefore also counted without it."}], "members": [{"member": "CH₂F₂", "r²SCAN+rVV10": 0.18, "CCSD(T) on a cluster": 0.21, "HSE06-D3(BJ)": 0.36, "rev-vdW-DF2": 0.38, "RPBE": 1.15, "ωB97M-V": 0.22}, {"member": "FNO", "note": "Its own record lists a doubt.", "r²SCAN+rVV10": 0.16, "CCSD(T) on a cluster": 0.2, "HSE06-D3(BJ)": 0.37, "rev-vdW-DF2": 0.37, "RPBE": 1.08, "ωB97M-V": 0.25}, {"member": "F₂", "note": "Its own record lists a doubt. A search for the etchant's first reaction there has a record of its own.", "r²SCAN+rVV10": -1.38, "HSE06-D3(BJ)": -1.11, "rev-vdW-DF2": -1.21, "ωB97M-V": -1.3}, {"member": "HCl", "note": "It's to the lowest product found, which is at another bond or site than the path. The path's own is +0.76 eV in r²SCAN+rVV10.", "r²SCAN+rVV10": 0.08, "CCSD(T) on a cluster": 0.21, "HSE06-D3(BJ)": 0.11, "rev-vdW-DF2": 0.13, "RPBE": 0.55, "ωB97M-V": 0.1}, {"member": "HF", "note": "It's to the lowest product found, which is at another bond or site than the path. The path's own is +0.05 eV in r²SCAN+rVV10.", "r²SCAN+rVV10": -0.47, "CCSD(T) on a cluster": -0.36, "HSE06-D3(BJ)": -0.32, "rev-vdW-DF2": -0.35, "RPBE": -0.06, "ωB97M-V": -0.41}, {"member": "H₂O", "note": "Its own record lists a doubt. It's to the lowest product found, which is at another bond or site than the path. The path's own is +0.41 eV in r²SCAN+rVV10.", "r²SCAN+rVV10": -0.19, "CCSD(T) on a cluster": -0.09, "HSE06-D3(BJ)": -0.07, "rev-vdW-DF2": -0.11, "RPBE": 0.29, "ωB97M-V": -0.15}]}]}